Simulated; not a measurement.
{"formula": "AgCoPaO4", "space_group": "Imma", "property": "magnetic ground state among collinear orders", "method": {"name": "r²SCAN+U (U = 2.3 eV on Co)", "program": "dft", "known_error": "On oxides and halides with a U in our tests, it told rightly whether a magnet has a net moment or is an antiferromagnet in 158 of 184, missed measured ordered moments by 0.3 μB on average, and gave an order to 10 of 11 that really have none."}, "notes": ["The moments are spins alone, and a site's is that within a sphere whose radius is about 0.4 of its atom's shortest bond.", "A label such as O2 counts that element's sites, in the structure's order.", "The values with spin–orbit coupling rest on a further run, with no atom moved and the spins started along c. All the others leave it out.", "Few compounds of Pa have been made, so a missing competing phase is likelier than usual.", "In our tests on oxides, the gap in r²SCAN with a U missed measured ones by 0.5 eV on average, and was about as often too wide as too narrow."], "caution": "Some of these results are doubtful; see the notes after them.", "structure": {"cell": {"a": 6.079, "b": 7.135, "c": 9.083}, "sites": [["Ag", "4e", 0, 0.25, 0.6742], ["Co", "4c", 0.25, 0.25, 0.25], ["Pa", "4a", 0, 0, 0], ["O", "8h", 0, 0.0475, 0.2323], ["O", "8i", 0.2186, 0.25, 0.0074]], "relaxed_in": "r²SCAN+U (U = 2.3 eV on Co)", "starting_structure": "a calculated one from the Alexandria database"}, "values": {"magnetic_order": "antiferromagnetic", "kind_of_order_is_decided_in_this_method": true, "net_moment_μB_per_formula_unit": 0.0, "site_moments_μB": {"Co": [2.6, -2.6], "O2": [0.03, -0.03]}, "with_spin_orbit": {"sizes_of_spin_moments_μB": {"Co": 2.6}}, "without_it_on_the_same_k_points": {"sizes_of_spin_moments_μB": {"Co": 2.6}}, "list_of_orders": [{"order": "the ground state's order (spins opposed in all of the Co–Co pairs at 3.04 Å and none at 5.77 Å)", "energy_meV_per_magnetic_atom": -3.5}, {"order": "spins opposed in half of the Co–Co pairs at 3.04 Å and half at 5.77 Å", "energy_meV_per_magnetic_atom": -3.0}, {"order": "spins opposed in half of the Co–Co pairs at 3.04 Å and none at 5.77 Å", "energy_meV_per_magnetic_atom": -3.0}, {"order": "spins opposed in all of the Co–Co pairs at 3.04 Å and half at 5.77 Å", "energy_meV_per_magnetic_atom": -2.9}, {"order": "parallel spins", "energy_meV_per_magnetic_atom": 0}]}, "ground_state": {"method": "r²SCAN+U", "program": "dft", "energy_above_hull_meV_per_atom": 156}, "notes_on_the_results": {"notes": ["By their coarse meshes of k-points, the list's energies can be several meV off.", "Spins are opposed in all of the Co–Co pairs at 3.04 Å. The spins form alternating (100) layers, 3.0 Å apart.", "This is the lowest state found from nine collinear starts. The list's distances and energies, per Co, are from rougher runs with fewer k-points, on the structure relaxed from parallel spins. With the full k-points, and relaxed only where that promised a gain, this state lies 3.4 meV per Co below parallel spins. The list leaves out further states, from −1.7 up.", "The electrons with a U may settle in several states, and this is the lowest that a search found in this cell."]}}